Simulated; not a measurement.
{"formula": "Ti3Ru2Pt", "space_group": "P4/mmm", "property": "Bader charges", "method": {"name": "r²SCAN, with Bader's analysis of the density", "program": "our DFT code", "known_error": "In our tests on over 100 crystals, our DFT code's and VASP's mean charges of an element differed by 0.01 e in the median, and by about 0.3 e at most, in perchlorates, where our DFT code's match a calculation with all the electrons."}, "notes": ["Sites are numbered by element in the order of the structure's list, and are given only where an element's atoms differ by 0.05 e or more.", "A Bader charge is not an oxidation state: in a salt it's usually smaller, and in an alloy it also counts how the atoms share the space.", "Our own script averages the atoms' charges, and gives any maximum of the density on a bond between two like atoms of a non-metal or metalloid to those atoms.", "Electrons between the atoms, as in an electride, count as an atom's unless the density has a maximum there.", "The values leave out spin–orbit coupling."], "values": {"mean_charges_e": {"Ti": 1.47, "Ru": -1.41, "Pt": -1.61}, "charges_of_unlike_sites_e": {"Ti1": 1.43, "Ti2": 1.5}, "mean_basin_volumes_Å3": {"Ti": 9.2, "Ru": 19.9, "Pt": 21.4}}, "structure": {"cell": {"a": 3.126, "c": 9.095}, "sites": [["Ti", "1a", 0, 0, 0], ["Ti", "2g", 0, 0, 0.327], ["Ru", "2h", 0.5, 0.5, 0.1675], ["Pt", "1d", 0.5, 0.5, 0.5]], "relaxed_in": "r²SCAN", "starting_structure": "a calculated one from the Alexandria database"}, "ground_state": {"method": "r²SCAN", "program": "our DFT code", "energy_above_hull_meV_per_atom": 73, "magnetic_order": "none"}, "run_times": {"this_property": ["Our DFT code, r²SCAN single point with Bader charges (6 atoms, 968 k-points): 13 s on 4 vCPUs (AMD EPYC)."]}}